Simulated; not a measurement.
{"formula": "LiAlSi4O10", "space_group": "P2/c", "property": "infrared spectrum", "method": {"name": "r²SCAN, from the harmonic vibrations at Γ and the Born charges", "program": "dft", "known_error": "In our tests of r²SCAN on 200 measured infrared and Raman lines of 41 crystals, half of the frequencies were within 1.6% and nine in ten within 7%, soft ones worst, but no intensity was compared with a measurement."}, "notes": ["By symmetry, the optical modes are 21Ag + 24Bg, seen in Raman spectra alone; and 23Au + 25Bu, seen in infrared spectra alone.", "Only a few kinds of bond are examined in naming a mode's motion, so it may also stretch others.", "The lines are at their harmonic, transverse frequencies. Stability away from Γ wasn't calculated. Intensities are areas, averaged over directions and for a mole of the formula as it's written. A relative one has the largest as 100, and is null where symmetry forbids the line. Brackets give the direction of the field that is absorbed. Only the main shares of the kinetic energy are given.", "The remaining notes are on the crystal's structure and ground state.", "The gap in r²SCAN is typically 20 to 30% too narrow, by our tests."], "values": {"infrared_active_lines": 48, "strongest_line_cm-1": 1066, "its_intensity_km_per_mol": 2533, "total_intensity_km_per_mol": 12351, "highest_polar_longitudinal_frequency_cm-1": 1280, "lines": [{"frequency_cm-1": 60, "symmetry": "Bg", "relative_intensity": null, "raman_active": true, "kinetic_energy": "O 73%, Si 20%"}, {"frequency_cm-1": 65, "symmetry": "Bu (⊥ b)", "relative_intensity": 0, "raman_active": false, "kinetic_energy": "O 73%, Si 23%"}, {"frequency_cm-1": 88, "symmetry": "Ag", "relative_intensity": null, "raman_active": true, "kinetic_energy": "O 73%, Si 25%"}, {"frequency_cm-1": 90, "symmetry": "Bg", "relative_intensity": null, "raman_active": true, "kinetic_energy": "O 66%, Si 26%"}, {"frequency_cm-1": 94, "symmetry": "Au (∥ b)", "relative_intensity": 0, "raman_active": false, "kinetic_energy": "O 90%"}, {"frequency_cm-1": 109, "symmetry": "Au (∥ b)", "relative_intensity": 0, "raman_active": false, "kinetic_energy": "O 97%"}, {"frequency_cm-1": 113, "symmetry": "Bu (⊥ b)", "relative_intensity": 0, "raman_active": false, "kinetic_energy": "O 85%"}, {"frequency_cm-1": 115, "symmetry": "Bg", "relative_intensity": null, "raman_active": true, "kinetic_energy": "O 60%, Si 37%"}, {"frequency_cm-1": 121, "symmetry": "Bu (⊥ b)", "relative_intensity": 0, "raman_active": false, "kinetic_energy": "O 89%"}, {"frequency_cm-1": 128, "symmetry": "Au (∥ b)", "relative_intensity": 0, "raman_active": false, "kinetic_energy": "O 67%, Si 31%"}, {"frequency_cm-1": 146, "symmetry": "Bu (⊥ b)", "relative_intensity": 0, "raman_active": false, "kinetic_energy": "O 84%, Si 15%"}, {"frequency_cm-1": 149, "symmetry": "Ag", "relative_intensity": null, "raman_active": true, "kinetic_energy": "O 87%"}, {"frequency_cm-1": 180, "symmetry": "Au (∥ b)", "relative_intensity": 0, "raman_active": false, "kinetic_energy": "O 87%"}, {"frequency_cm-1": 188, "symmetry": "Ag", "relative_intensity": null, "raman_active": true, "kinetic_energy": "O 66%, Si 16%"}, {"frequency_cm-1": 202, "symmetry": "Bu (⊥ b)", "relative_intensity": 0, "raman_active": false, "kinetic_energy": "O 70%"}, {"frequency_cm-1": 203, "symmetry": "Bg", "relative_intensity": null, "raman_active": true, "kinetic_energy": "O 65%, Si 17%, Li 17%"}, {"frequency_cm-1": 210, "symmetry": "Bg", "relative_intensity": null, "raman_active": true, "kinetic_energy": "O 61%"}, {"frequency_cm-1": 210, "symmetry": "Ag", "relative_intensity": null, "raman_active": true, "kinetic_energy": "O 76%"}, {"frequency_cm-1": 217, "symmetry": "Au (∥ b)", "relative_intensity": 0, "raman_active": false, "kinetic_energy": "O 73%"}, {"frequency_cm-1": 256, "symmetry": "Bg", "relative_intensity": null, "raman_active": true, "kinetic_energy": "O 68%"}, {"frequency_cm-1": 261, "symmetry": "Bu (⊥ b)", "relative_intensity": 0, "raman_active": false, "kinetic_energy": "O 44%, Li 40%"}, {"frequency_cm-1": 274, "symmetry": "Au (∥ b)", "relative_intensity": 0, "raman_active": false, "kinetic_energy": "O 90%"}, {"frequency_cm-1": 281, "symmetry": "Ag", "relative_intensity": null, "raman_active": true, "kinetic_energy": "O 83%"}, {"frequency_cm-1": 292, "symmetry": "Bg", "relative_intensity": null, "raman_active": true, "kinetic_energy": "O 54%, Al 23%, Li 17%"}, {"frequency_cm-1": 293, "symmetry": "Ag", "relative_intensity": null, "raman_active": true, "kinetic_energy": "O 77%, Si 21%"}, {"frequency_cm-1": 294, "symmetry": "Au (∥ b)", "relative_intensity": 0, "raman_active": false, "kinetic_energy": "O 82%, Si 18%"}, {"frequency_cm-1": 296, "symmetry": "Bu (⊥ b)", "relative_intensity": 3, "raman_active": false, "kinetic_energy": "O 36%, Si 34%, Al 26%"}, {"frequency_cm-1": 296, "symmetry": "Bg", "relative_intensity": null, "raman_active": true, "kinetic_energy": "O 68%"}, {"frequency_cm-1": 314, "symmetry": "Bg", "relative_intensity": null, "raman_active": true, "kinetic_energy": "O 70%, Li 16%"}, {"frequency_cm-1": 324, "symmetry": "Ag", "relative_intensity": null, "raman_active": true, "kinetic_energy": "O 89%"}, {"frequency_cm-1": 325, "symmetry": "Bu (⊥ b)", "relative_intensity": 0, "raman_active": false, "kinetic_energy": "O 49%, Li 37%"}, {"frequency_cm-1": 341, "symmetry": "Bu (⊥ b)", "relative_intensity": 0, "raman_active": false, "kinetic_energy": "O 72%, Li 22%"}, {"frequency_cm-1": 352, "symmetry": "Au (∥ b)", "relative_intensity": 0, "raman_active": false, "kinetic_energy": "O 93%"}, {"frequency_cm-1": 354, "symmetry": "Ag", "relative_intensity": null, "raman_active": true, "kinetic_energy": "O 86%"}, {"frequency_cm-1": 355, "symmetry": "Bg", "relative_intensity": null, "raman_active": true, "kinetic_energy": "Li 47%, O 30%, Si 22%"}, {"frequency_cm-1": 377, "symmetry": "Bu (⊥ b)", "relative_intensity": 3, "raman_active": false, "kinetic_energy": "O 93%"}, {"frequency_cm-1": 381, "symmetry": "Ag", "relative_intensity": null, "raman_active": true, "kinetic_energy": "O 92%"}, {"frequency_cm-1": 388, "symmetry": "Bg", "relative_intensity": null, "raman_active": true, "kinetic_energy": "O 59%, Li 21%"}, {"frequency_cm-1": 392, "symmetry": "Bu (⊥ b)", "relative_intensity": 26, "raman_active": false, "kinetic_energy": "O 54%, Al 22%, Li 16%"}, {"frequency_cm-1": 396, "symmetry": "Au (∥ b)", "relative_intensity": 0, "raman_active": false, "kinetic_energy": "O 88%"}, {"frequency_cm-1": 408, "symmetry": "Bg", "relative_intensity": null, "raman_active": true, "kinetic_energy": "O 77%"}, {"frequency_cm-1": 412, "symmetry": "Bu (⊥ b)", "relative_intensity": 16, "raman_active": false, "kinetic_energy": "O 56%, Si 26%"}, {"frequency_cm-1": 417, "symmetry": "Bu (⊥ b)", "relative_intensity": 15, "raman_active": false, "kinetic_energy": "O 60%, Si 18%, Li 16%"}, {"frequency_cm-1": 417, "symmetry": "Au (∥ b)", "relative_intensity": 8, "raman_active": false, "kinetic_energy": "O 55%, Si 32%"}, {"frequency_cm-1": 429, "symmetry": "Au (∥ b)", "relative_intensity": 3, "raman_active": false, "kinetic_energy": "O 74%, Si 26%"}, {"frequency_cm-1": 446, "symmetry": "Bg", "relative_intensity": null, "raman_active": true, "kinetic_energy": "O 63%, Li 19%"}, {"frequency_cm-1": 467, "symmetry": "Ag", "relative_intensity": null, "raman_active": true, "kinetic_energy": "O 69%, Si 27%"}, {"frequency_cm-1": 467, "symmetry": "Bu (⊥ b)", "relative_intensity": 0, "raman_active": false, "kinetic_energy": "O 71%, Li 16%"}, {"frequency_cm-1": 470, "symmetry": "Au (∥ b)", "relative_intensity": 4, "raman_active": false, "kinetic_energy": "O 87%"}, {"frequency_cm-1": 472, "symmetry": "Bu (⊥ b)", "relative_intensity": 2, "raman_active": false, "kinetic_energy": "O 82%"}, {"frequency_cm-1": 480, "symmetry": "Bg", "relative_intensity": null, "raman_active": true, "kinetic_energy": "O 74%, Si 16%"}, {"frequency_cm-1": 491, "symmetry": "Ag", "relative_intensity": null, "raman_active": true, "kinetic_energy": "O 76%, Si 24%"}, {"frequency_cm-1": 520, "symmetry": "Au (∥ b)", "relative_intensity": 17, "raman_active": false, "kinetic_energy": "O 57%, Si 34%"}, {"frequency_cm-1": 524, "symmetry": "Bg", "relative_intensity": null, "raman_active": true, "kinetic_energy": "O 60%, Si 30%"}, {"frequency_cm-1": 538, "symmetry": "Au (∥ b)", "relative_intensity": 0, "raman_active": false, "kinetic_energy": "O 55%, Si 44%"}, {"frequency_cm-1": 541, "symmetry": "Bu (⊥ b)", "relative_intensity": 15, "raman_active": false, "kinetic_energy": "O 52%, Si 41%"}, {"frequency_cm-1": 576, "symmetry": "Ag", "relative_intensity": null, "raman_active": true, "kinetic_energy": "Li 50%, O 26%"}, {"frequency_cm-1": 598, "symmetry": "Ag", "relative_intensity": null, "raman_active": true, "kinetic_energy": "Si 61%, O 39%"}, {"frequency_cm-1": 600, "symmetry": "Au (∥ b)", "relative_intensity": 21, "raman_active": false, "kinetic_energy": "Li 73%, O 17%"}, {"frequency_cm-1": 630, "symmetry": "Bu (⊥ b)", "relative_intensity": 0, "raman_active": false, "kinetic_energy": "Al 43%, Si 37%, O 19%"}, {"frequency_cm-1": 644, "symmetry": "Bg", "relative_intensity": null, "raman_active": true, "kinetic_energy": "Al 38%, Si 38%, O 21%"}, {"frequency_cm-1": 644, "symmetry": "Ag", "relative_intensity": null, "raman_active": true, "kinetic_energy": "Si 49%, Li 26%, O 17%"}, {"frequency_cm-1": 681, "symmetry": "Bg", "relative_intensity": null, "raman_active": true, "kinetic_energy": "Si 51%, Al 31%, O 16%"}, {"frequency_cm-1": 704, "symmetry": "Bu (⊥ b)", "relative_intensity": 3, "raman_active": false, "kinetic_energy": "Si 50%, Al 30%, O 17%"}, {"frequency_cm-1": 731, "symmetry": "Au (∥ b)", "relative_intensity": 3, "raman_active": false, "kinetic_energy": "Si 81%, O 19%"}, {"frequency_cm-1": 748, "symmetry": "Bg", "relative_intensity": null, "raman_active": true, "kinetic_energy": "Si 79%, O 16%"}, {"frequency_cm-1": 751, "symmetry": "Ag", "relative_intensity": null, "raman_active": true, "kinetic_energy": "Al 40%, Si 40%"}, {"frequency_cm-1": 758, "symmetry": "Au (∥ b)", "relative_intensity": 3, "raman_active": false, "kinetic_energy": "Al 46%, Si 29%, Li 15%"}, {"frequency_cm-1": 775, "symmetry": "Ag", "relative_intensity": null, "raman_active": true, "kinetic_energy": "Si 87%", "motion": "stretches Si–O"}, {"frequency_cm-1": 777, "symmetry": "Bg", "relative_intensity": null, "raman_active": true, "kinetic_energy": "Si 85%", "motion": "stretches Si–O"}, {"frequency_cm-1": 779, "symmetry": "Bu (⊥ b)", "relative_intensity": 5, "raman_active": false, "kinetic_energy": "Si 86%", "motion": "stretches Si–O"}, {"frequency_cm-1": 789, "symmetry": "Ag", "relative_intensity": null, "raman_active": true, "kinetic_energy": "Si 86%"}, {"frequency_cm-1": 791, "symmetry": "Au (∥ b)", "relative_intensity": 0, "raman_active": false, "kinetic_energy": "Si 84%, O 16%", "motion": "stretches Si–O"}, {"frequency_cm-1": 1012, "symmetry": "Bu (⊥ b)", "relative_intensity": 62, "raman_active": false, "kinetic_energy": "O 77%, Si 20%", "motion": "stretches Si–O"}, {"frequency_cm-1": 1017, "symmetry": "Bg", "relative_intensity": null, "raman_active": true, "kinetic_energy": "O 74%, Si 22%", "motion": "stretches Si–O"}, {"frequency_cm-1": 1034, "symmetry": "Bu (⊥ b)", "relative_intensity": 75, "raman_active": false, "kinetic_energy": "O 72%, Si 25%", "motion": "stretches Si–O"}, {"frequency_cm-1": 1042, "symmetry": "Bg", "relative_intensity": null, "raman_active": true, "kinetic_energy": "O 73%, Si 24%", "motion": "stretches Si–O"}, {"frequency_cm-1": 1059, "symmetry": "Ag", "relative_intensity": null, "raman_active": true, "kinetic_energy": "O 75%, Si 22%", "motion": "stretches Si–O"}, {"frequency_cm-1": 1066, "symmetry": "Au (∥ b)", "relative_intensity": 100, "raman_active": false, "kinetic_energy": "O 76%, Si 23%", "motion": "stretches Si–O"}, {"frequency_cm-1": 1069, "symmetry": "Ag", "relative_intensity": null, "raman_active": true, "kinetic_energy": "O 77%, Si 23%", "motion": "stretches Si–O"}, {"frequency_cm-1": 1071, "symmetry": "Bu (⊥ b)", "relative_intensity": 6, "raman_active": false, "kinetic_energy": "O 77%, Si 23%", "motion": "stretches Si–O"}, {"frequency_cm-1": 1073, "symmetry": "Bg", "relative_intensity": null, "raman_active": true, "kinetic_energy": "O 77%, Si 23%", "motion": "stretches Si–O"}, {"frequency_cm-1": 1079, "symmetry": "Au (∥ b)", "relative_intensity": 5, "raman_active": false, "kinetic_energy": "O 77%, Si 21%", "motion": "stretches Si–O"}, {"frequency_cm-1": 1088, "symmetry": "Bu (⊥ b)", "relative_intensity": 48, "raman_active": false, "kinetic_energy": "O 80%, Si 20%", "motion": "stretches Si–O"}, {"frequency_cm-1": 1110, "symmetry": "Au (∥ b)", "relative_intensity": 0, "raman_active": false, "kinetic_energy": "O 86%", "motion": "stretches Si–O"}, {"frequency_cm-1": 1137, "symmetry": "Ag", "relative_intensity": null, "raman_active": true, "kinetic_energy": "O 74%, Si 26%", "motion": "stretches Si–O"}, {"frequency_cm-1": 1157, "symmetry": "Ag", "relative_intensity": null, "raman_active": true, "kinetic_energy": "O 84%", "motion": "stretches Si–O"}, {"frequency_cm-1": 1159, "symmetry": "Bg", "relative_intensity": null, "raman_active": true, "kinetic_energy": "O 83%, Si 15%", "motion": "stretches Si–O"}, {"frequency_cm-1": 1163, "symmetry": "Bu (⊥ b)", "relative_intensity": 1, "raman_active": false, "kinetic_energy": "O 90%", "motion": "stretches Si–O"}, {"frequency_cm-1": 1174, "symmetry": "Au (∥ b)", "relative_intensity": 0, "raman_active": false, "kinetic_energy": "O 76%, Si 23%", "motion": "stretches Si–O"}, {"frequency_cm-1": 1195, "symmetry": "Bg", "relative_intensity": null, "raman_active": true, "kinetic_energy": "O 79%, Si 19%", "motion": "stretches Si–O"}, {"frequency_cm-1": 1205, "symmetry": "Bu (⊥ b)", "relative_intensity": 38, "raman_active": false, "kinetic_energy": "O 81%, Si 18%", "motion": "stretches Si–O"}, {"frequency_cm-1": 1212, "symmetry": "Au (∥ b)", "relative_intensity": 0, "raman_active": false, "kinetic_energy": "O 77%, Si 23%", "motion": "stretches Si–O"}]}, "structure": {"cell": {"a": 7.656, "b": 5.138, "c": 11.794, "beta": 113.05}, "sites": [["Li", "2e", 0, 0.2558, 0.25], ["Al", "2e", 0, 0.7561, 0.25], ["Si", "4g", 0.2891, 0.4836, 0.4981], ["Si", "4g", 0.2891, 0.0135, 0.1477], ["O", "2b", 0.5, 0.5, 0], ["O", "2f", 0.5, 0.9669, 0.25], ["O", "4g", 0.1333, 0.4657, 0.8616], ["O", "4g", 0.1348, 0.0219, 0.7075], ["O", "4g", 0.2522, 0.1927, 0.5368], ["O", "4g", 0.2688, 0.3077, 0.095]], "relaxed_in": "r²SCAN", "starting_structure": "a measured one from the Crystallography Open Database"}, "ground_state": {"method": "r²SCAN", "program": "dft", "energy_above_hull_meV_per_atom": 4, "magnetic_order": "none"}, "notes_on_the_results": {"notes": ["The Born charges, as means over directions and each element's atoms, are 1.02 for Li, 2.69 for Al, 3.34 for Si and −1.71 for O. A line's dipole needn't follow from the mean Born charges, since their principal values run from −3.13 to −1.03 for O."]}, "run_times": {"this_property": ["r²SCAN DFPT Γ-point phonons, permittivity and Born charges with their ground state (32 atoms, 24 k-points, further k-points of its own for the field's response): 1.8 min on 16 vCPUs (Intel Xeon)."]}}